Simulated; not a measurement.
{"series": "the O vacancy in a stack of HfSiO₄ on Si(001), by its depth at interface 1, the upper (001) face of Si under HfSiO₄", "what_changes": "its depth, and with it the local bonds and strain, and the potential of any built-in field, which in a glass is an accident of this small cell", "about": "These values are gathered from the members' own records, and the series may have further members that aren't given here. A pair of members is compared in the methods that have both. The methods disagree on it if two put it in opposite orders, each by more than any stated margin, and it's otherwise too close to tell if one is within that margin. Signs are counted likewise. A percentage is null where the mean size is within the margin. Agreement between methods doesn't show that they're right.", "quantities": [{"quantity": "the level +2/+1, in eV over the valence edge of Si"}, {"quantity": "the level +2/0, in eV over the valence edge of Si"}, {"quantity": "the level +1/0, in eV over the valence edge of Si"}, {"quantity": "the formation energy of charge +2, in eV, with atoms exchanged with their elements and the Fermi level at the valence edge of Si"}, {"quantity": "the formation energy of charge +1, in eV, with atoms exchanged with their elements and the Fermi level at the valence edge of Si"}, {"quantity": "the formation energy of charge 0, in eV, with atoms exchanged with their elements", "methods_and_checks": ["Plane-wave PAW DFT, with waves that fade out about a cutoff of 510 eV and end at 561, the one k-point (¼, ¼, ¼) and 0.01 eV of Gaussian smearing. The meta-GGA r²SCAN and the screened hybrid HSE06 each relaxed all the atoms, at a fixed lattice. Each cell is a periodic stack of 200 to 350 atoms or so, and a charge's images are corrected for in a model of layered dielectrics. Each charge has the lowest form that a search found near that site with the charge kept at the defect. Where a level lies outside the stack's gap, one of its charges is only metastable, and may lie several eV over a form that gives its carrier to the bands. A layer's band edges are calculated apart, in the same functional on a k-mesh, and lined up by the potential at its inner atoms. They are the bulk material's, and lack a thin layer's confinement, though a monolayer's are those of the lone sheet. A crystal's have r²SCAN's shift from spin–orbit coupling, which nothing else has, and a glass's lie in the tails of its bands. Against 10 measured levels of dangling bonds at Si and SiC under SiO₂, HSE06 was 0.58 eV off on average (28% of the gap). That failed our check, as it did no better between like cases than predicting no change. On Si its +1/0 levels were on average 0.31 eV too low (28%), and its 0/−1 levels 0.13 eV too high (12%). On SiC those of a C adatom over a second-layer C, which may not be the measured centre, were 2.01 eV too high (62%). Against 46 measured levels of main-group defects in bulk crystals, placed in the middle of such stacks' channels, HSE06 gave a value for 43, and was 0.13 eV off on average (7% of the gap). That missed our marks, but beat predicting no change between like cases. Against 24 measured levels of transition metals placed likewise, HSE06 was 0.18 eV off on average (13% of the gap). That passed our check. Against 9 measured levels in insulators, which are less surely assigned, HSE06 gave a value for 7, and was 0.54 eV off on average (8% of the insulator's calculated gap), mostly too low. That missed our marks, but beat predicting no change between like cases. Against 36 measured valence offsets at insulators, HSE06 was 0.73 eV off on average (36% of their size), mostly too low. That missed our marks, but beat predicting no change between like cases. HSE06's isotropic hyperfine couplings were a median of 22% from 9 measured ones. That missed our marks, but beat predicting no change between like cases. No vacancy was annealed. An ionic glass can close up around an ionised one, so charge +2 may reach lower forms, which would raise its levels. In two bulk cells of amorphous IGZO, anneals gained 0.5 to 0.9 eV, though much of that may have been the glass's own ageing."], "members": [{"member": "0.4 Å into the amorphous HfSiO₄ from interface 1, the upper (001) face of Si under HfSiO₄ (at O110, which was bonded to one Hf and one Si)", "HSE06": 4.8, "HISS": 5.15, "r²SCAN": 4.98}, {"member": "0.8 Å into the amorphous HfSiO₄ from interface 1, the upper (001) face of Si under HfSiO₄ (at O112, which was bonded to two Si)", "note": "In r²SCAN charge +2 lies 0.57 eV lower, by its relaxation alone, once the defect has moved to a site nearby, which isn't counted here. In r²SCAN charge +1 lies 0.26 eV lower, by its relaxation alone, once the defect has moved to a site nearby, which isn't counted here. In r²SCAN charge 0 lies 0.34 eV lower, by its relaxation alone, once the defect has moved to a site nearby, which isn't counted here.", "HSE06": 5.15, "HISS": 5.57, "r²SCAN": 5.27}, {"member": "2.7 Å into the amorphous HfSiO₄ from interface 1, the upper (001) face of Si under HfSiO₄ (at O171, which was bonded to two Hf and one Si)", "note": "In HSE06 these atoms have left their sites in the clean stack, by up to 2.0 Å: in charge +2 and +1, Si162. The energies and levels of such a charge include that rearrangement. A cell of twice the area moves HSE06's energy of charge +2 by -0.60 eV, so the values aren't converged to better than that.", "HSE06": 6.36, "HISS": 6.83, "r²SCAN": 6.58}, {"member": "4.0 Å into the amorphous HfSiO₄ from interface 1, the upper (001) face of Si under HfSiO₄ (at O185, which was bonded to two Hf and one Si)", "note": "In r²SCAN charge +2 lies 1.46 eV lower, by its relaxation alone, once the defect has moved to a site nearby, which isn't counted here. In HSE06's charge +2 a neighbouring O has moved into the vacant site and left its own, which makes another defect. So a level between such a charge and another joins two different defects. In HSE06 these atoms have left their sites in the clean stack, by up to 1.6 Å: in charge +2, Si156. The energies and levels of such a charge include that rearrangement. In charge 0 the atoms ended in different forms in HSE06 and r²SCAN, so part of their difference is one of structure. A cell of twice the area moves HSE06's energy of charge +2 by -0.20 eV, so the values aren't converged to better than that.", "HSE06": 5.84, "HISS": 6.21, "r²SCAN": 6.03}, {"member": "5.6 Å into the amorphous HfSiO₄ from interface 1, the upper (001) face of Si under HfSiO₄ (at O221, which was bonded to one Hf and one Si)", "note": "A cell of twice the area moves HSE06's energy of charge +2 by +0.33 eV, so the values aren't converged to better than that.", "HSE06": 5.62, "HISS": 6.04, "r²SCAN": 5.84}, {"member": "7.1 Å into the amorphous HfSiO₄ from interface 1, the upper (001) face of Si under HfSiO₄ (at O206, which was bonded to two Hf and one Si)", "note": "In r²SCAN charge +2 lies 0.71 eV lower, by its relaxation alone, once the defect has moved to a site nearby, which isn't counted here. A cell of twice the area moves HSE06's energy of charge +2 by +0.19 eV, so the values aren't converged to better than that.", "HSE06": 6.14, "HISS": 6.6, "r²SCAN": 6.33}], "agreement": {"margin": 0.05, "all methods": {"on_each_member's_sign": {"agree": 6, "disagree": 0}, "on_each_pair's_order": {"agree": 15, "disagree": 0}}, "HISS against HSE06": {"on_each_member's_sign": {"agree": 6, "disagree": 0}, "on_each_pair's_order": {"agree": 15, "disagree": 0}, "mean_difference": 0.415, "mean_absolute_difference_as_percent_of_the_mean_size": 7.3, "mean_absolute_difference_in_changes_between_members_as_percent_of_their_mean_size": 7.9}, "r²SCAN against HSE06": {"on_each_member's_sign": {"agree": 6, "disagree": 0}, "on_each_pair's_order": {"agree": 15, "disagree": 0}, "mean_difference": 0.187, "mean_absolute_difference_as_percent_of_the_mean_size": 3.3, "mean_absolute_difference_in_changes_between_members_as_percent_of_their_mean_size": 5.6}}}]}